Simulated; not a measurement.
{"material": "amorphous C₂₈N₂₈Si₂₆H₁₈ at 2.897 g/cm³", "family": "covalent amorphous films", "design": {"base": "C", "second": "N", "second_percent": 28, "third": "H", "third_percent": 18, "fourth": "Si", "fourth_percent": 26, "packing": 102}, "nominal_atomic_percent": {"C": 28.0, "H": 18.0, "N": 28.0, "Si": 26.0}, "method": "One cell of this glass, which learned potentials quenched from the melt and DFT then relaxed. One cell's values scatter about the glass's. Springs hindered gas molecules from forming while it was hot, and where there is Si they also hinder any O from bonding to C or H. The density is an input. So fast a quench leaves far more dangling bonds than a real film has, and the composition may really crystallise or unmix. VASP then calculated the cells in r²SCAN+rVV10 at one k-point, without spin. A cell counts as relaxed if no force is over 0.15 eV/Å. A learned potential proposes how the ions follow a strain or a field, and directions in which it slides are pinned. That can leave one cell's modulus a fifth too high. The moduli are Voigt's averages, an upper bound. Neighbours are counted within 0.4 Å of the sum of their covalent radii but not across four-membered rings, and their means are over the atoms other than hydrogen. The mean bond length averages each kind of bond's median, and leaves out bonds to hydrogen. The formation energy is from the elements' crystals and molecules, whose runs had their own cutoff and k-meshes, with no correction. The electrons' responses are plain r²SCAN's. The spectrum is of independent electrons on a finer mesh, with the empty bands raised by HSE06's shift. The index is at 633 nm, from ε∞ in a finite field, with that spectrum's dispersion. A defect's absorption can pull a cell's index below √ε∞.", "check_against_measurements": {"summary": "Against measurements on deposited films, at their measured densities, this method's mean error, and its root-mean-square error in a change, were: Young's modulus 15% high and 31% (9 cases, and 4 with no value); index 31% high and 76% (10 cases, and 7 with no value); dielectric constant κ 4% low and 23% (13 cases, and 1 with no value). Over amorphous materials of all sorts, they were 1% high and 2% for 50 bond lengths, and 1% high and 13% for 53 coordination numbers. The index did no better than predicting no change. No formation energy or thermal conductivity was compared.", "properties": {"Young's modulus": {"bar": "missed, with an error in a change of 31%, against a bar of 22% and 143% for predicting no change", "least_change_taken_as_resolved": "37%"}, "dielectric constant κ": {"bar": "missed, with an error in a change of 23%, against a bar of 15% and 40% for predicting no change", "least_change_taken_as_resolved": "27%"}, "mean bond length": {"bar": "missed, with an error in a change of 2.7% among films, against a bar of 2% and 22% for predicting no change", "least_change_taken_as_resolved": "4%"}, "mean coordination number": {"bar": "missed, with an error in a change of 13% (15% among films), against a bar of 10% and 69% for predicting no change", "least_change_taken_as_resolved": "17%"}}, "failed": {"refractive index": "an error in a change of 76%, against a bar of 3.5% and 18% for predicting no change"}}, "atoms_in_the_cell": {"C": 31, "H": 21, "N": 31, "Si": 29}, "density_g_per_cm3": 2.897, "youngs_modulus_gpa": 263.51, "mean_coordination": 3.527, "mean_bond_length_angstrom": 1.699, "formation_energy_ev_per_atom": -0.346, "pressure_gpa": 7.984, "bulk_modulus_gpa": 195.424, "shear_modulus_gpa": 103.316, "failures": [], "structure_from_the_learned_potential": {"cubic_cell_side_angstrom": 9.8, "positions_angstrom": {"C": [[5.194, 5.228, 1.135], [5.469, 7.333, 9.775], [1.348, 9.618, 2.41], [5.411, 3.756, 9.01], [8.11, 6.694, 7.166], [5.617, 6.404, 7.429], [7.076, 9.434, 5.158], [2.243, 5.29, 0.447], [6.833, 6.132, 6.559], [0.388, 0.182, 3.599], [2.897, 3.424, 7.994], [3.607, 2.251, 8.664], [5.311, 3.879, 5.27], [3.14, 9.342, 0.135], [5.193, 6.652, 1.375], [3.146, 2.205, 1.848], [2.592, 3.292, 6.548], [6.376, 7.521, 1.257], [3.358, 2.642, 5.653], [4.123, 3.06, 1.115], [3.116, 2.961, 3.171], [5.64, 5.003, 9.595], [4.85, 2.323, 5.667], [4.398, 4.284, 1.759], [4.527, 2.89, 9.615], [5.72, 9.687, 5.048], [2.918, 2.304, 4.307], [3.512, 4.406, 2.964], [0.2, 1.711, 3.474], [5.749, 6.216, 8.896], [5.375, 1.341, 4.586]], "H": [[6.282, 3.56, 2.077], [3.557, 5.97, 8.915], [7.987, 4.101, 1.423], [4.76, 5.833, 7.055], [2.16, 2.4, 1.363], [7.75, 0.452, 5.39], [4.389, 7.06, 1.962], [3.611, 4.268, 8.047], [1.192, 2.114, 3.389], [7.002, 5.064, 6.512], [4.791, 1.295, 3.683], [5.336, 7.436, 7.271], [6.328, 1.705, 4.291], [5.575, 4.284, 6.237], [4.198, 1.858, 7.833], [5.609, 3.613, 7.961], [7.522, 3.687, 8.831], [2.712, 1.235, 4.232], [7.782, 7.446, 7.893], [0.874, 9.729, 4.545], [0.89, 0.394, 1.6]], "N": [[9.051, 7.732, 2.185], [0.311, 5.042, 2.523], [4.695, 9.426, 7.525], [7.684, 5.426, 4.009], [6.765, 2.994, 2.771], [8.071, 3.868, 7.992], [7.797, 2.834, 5.294], [5.099, 6.764, 4.299], [2.653, 5.728, 5.293], [3.008, 8.511, 5.045], [0.874, 7.865, 0.102], [7.908, 1.806, 0.322], [2.089, 6.998, 2.787], [2.645, 7.588, 7.63], [9.701, 8.936, 7.171], [4.461, 9.203, 2.662], [8.766, 5.932, 0.011], [3.073, 6.242, 9.768], [0.791, 5.13, 7.677], [9.637, 1.952, 6.525], [7.313, 0.162, 2.6], [0.357, 3.508, 0.126], [0.273, 4.276, 5.041], [7.029, 1.206, 7.633], [5.771, 0.27, 0.273], [9.36, 1.966, 2.213], [7.758, 8.233, 4.816], [0.305, 6.995, 4.88], [2.275, 0.5, 7.137], [0.624, 0.839, 9.069], [8.165, 8.851, 9.508]], "Si": [[4.764, 8.996, 9.205], [4.523, 8.442, 4.232], [2.017, 7.142, 4.559], [9.122, 7.735, 6.083], [3.116, 0.228, 1.895], [8.939, 5.378, 8.147], [0.943, 7.939, 1.855], [9.48, 2.688, 4.973], [9.74, 8.913, 8.947], [8.578, 8.969, 3.251], [6.894, 3.825, 4.266], [2.488, 0.812, 8.841], [9.604, 1.98, 0.471], [1.551, 4.246, 8.959], [1.999, 5.353, 2.233], [0.627, 0.684, 7.17], [7.229, 0.542, 9.26], [9.428, 5.493, 4.038], [2.433, 7.755, 9.238], [1.511, 4.686, 6.14], [5.974, 9.242, 1.798], [8.108, 7.372, 0.749], [4.123, 5.201, 4.539], [3.145, 8.864, 6.762], [6.739, 6.628, 4.802], [9.251, 4.664, 1.092], [7.687, 1.767, 2.049], [8.038, 2.513, 6.985], [5.564, 0.892, 6.785]]}}, "structure_relaxed_by_dft": {"cubic_cell_side_angstrom": 9.8, "positions_angstrom": {"C": [[5.181, 5.226, 1.138], [5.489, 7.321, 0.01], [1.33, 9.632, 2.436], [5.449, 3.758, 9.021], [8.107, 6.696, 7.164], [5.647, 6.364, 7.466], [6.982, 9.428, 5.423], [2.213, 5.292, 0.429], [6.834, 6.122, 6.56], [0.389, 0.187, 3.63], [2.929, 3.411, 7.965], [3.671, 2.241, 8.613], [5.274, 3.892, 5.246], [3.134, 9.336, 0.131], [5.178, 6.663, 1.378], [3.107, 2.206, 1.813], [2.612, 3.272, 6.522], [6.387, 7.518, 1.338], [3.386, 2.643, 5.613], [4.099, 3.071, 1.084], [3.087, 2.964, 3.135], [5.686, 5.0, 9.615], [4.882, 2.299, 5.579], [4.39, 4.279, 1.747], [4.559, 2.879, 9.599], [5.552, 9.745, 4.939], [2.946, 2.311, 4.279], [3.479, 4.418, 2.932], [0.209, 1.708, 3.505], [5.863, 6.214, 8.931], [5.382, 1.374, 4.439]], "H": [[6.438, 3.69, 2.05], [3.562, 5.933, 8.937], [7.979, 4.102, 1.387], [4.794, 5.744, 7.147], [2.12, 2.354, 1.314], [7.622, 0.489, 5.182], [4.37, 7.06, 1.964], [3.616, 4.279, 8.035], [1.205, 2.125, 3.467], [7.002, 5.053, 6.492], [4.906, 1.49, 3.473], [5.322, 7.382, 7.291], [6.397, 1.663, 4.279], [5.522, 4.279, 6.229], [4.283, 1.823, 7.806], [5.637, 3.629, 7.964], [7.533, 3.699, 8.849], [2.775, 1.229, 4.211], [7.779, 7.448, 7.889], [0.879, 9.735, 4.579], [0.862, 0.385, 1.606]], "N": [[9.024, 7.772, 2.199], [0.282, 5.057, 2.525], [4.735, 9.301, 7.563], [7.662, 5.444, 4.016], [6.783, 3.052, 2.762], [8.094, 3.869, 8.015], [7.779, 2.868, 5.327], [5.073, 6.798, 4.314], [2.624, 5.71, 5.265], [2.953, 8.487, 5.056], [0.865, 7.881, 0.125], [7.932, 1.812, 0.371], [2.057, 7.008, 2.794], [2.585, 7.581, 7.656], [9.7, 8.939, 7.162], [4.399, 9.168, 2.614], [8.788, 5.957, 0.011], [3.096, 6.221, 9.798], [0.787, 5.089, 7.657], [9.631, 1.951, 6.538], [7.304, 0.195, 2.636], [0.377, 3.508, 0.139], [0.243, 4.277, 5.035], [7.023, 1.252, 7.725], [5.778, 0.271, 0.327], [9.38, 1.994, 2.244], [7.741, 8.246, 4.821], [0.269, 6.993, 4.874], [2.294, 0.48, 7.121], [0.636, 0.844, 9.062], [8.164, 8.861, 9.502]], "Si": [[4.785, 8.981, 9.255], [4.466, 8.486, 4.219], [1.978, 7.137, 4.566], [9.069, 7.757, 6.067], [3.095, 0.23, 1.879], [8.941, 5.392, 8.147], [0.911, 7.962, 1.873], [9.45, 2.688, 4.998], [9.738, 8.906, 8.936], [8.529, 8.98, 3.319], [6.869, 3.845, 4.285], [2.534, 0.814, 8.812], [9.624, 1.977, 0.491], [1.565, 4.219, 8.939], [1.962, 5.372, 2.235], [0.641, 0.68, 7.16], [7.225, 0.572, 9.3], [9.397, 5.507, 4.044], [2.426, 7.749, 9.27], [1.504, 4.658, 6.115], [5.961, 9.254, 1.854], [8.093, 7.395, 0.755], [4.114, 5.226, 4.516], [3.174, 8.831, 6.773], [6.722, 6.666, 4.806], [9.25, 4.677, 1.079], [7.695, 1.787, 2.085], [8.004, 2.501, 7.014], [5.827, 0.476, 6.682]]}}, "run_times": ["melt and quenches on learned NEPs in LAMMPS, and an anneal on PET-MAD-S 1.6, 6 runs (112 to 114 atoms): 3,433 to 6,088 s each on 4 vCPUs (AMD EPYC, Intel Xeon).", "r²SCAN+rVV10 relaxation in VASP, 6 runs (112 to 114 atoms): 301 to 3,760 s each on 16 vCPUs (AMD EPYC, Intel Xeon).", "r²SCAN response to a field in VASP, with no result, 2 runs: 78 to 3,556 s each on 16 vCPUs (AMD EPYC).", "r²SCAN+rVV10 elastic constants in VASP, 6 runs (112 to 114 atoms): 690 to 1,161 s each on 16 vCPUs (AMD EPYC, Intel Xeon).", "HSE06 levels in VASP, 4 runs (112 to 114 atoms): 74 to 1,161 s each on 16 vCPUs (AMD EPYC, Intel Xeon).", "r²SCAN optical spectrum in VASP, 4 runs (112 to 114 atoms): 286 to 527 s each on 16 vCPUs (AMD EPYC, Intel Xeon).", "r²SCAN response to a field in VASP, 2 runs (112 to 113 atoms): 1,001 to 1,633 s each on 16 vCPUs (Intel Xeon).", "r²SCAN+rVV10 force constants in VASP, 2 runs (112 to 113 atoms): 536 to 846 s each on 16 vCPUs (AMD EPYC, Intel Xeon)."]}